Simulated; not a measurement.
{"formula": "Mn", "space_group": "Cmcm", "property": "magnetocrystalline anisotropy and orbital moments", "method": {"name": "r²SCAN with spin–orbit coupling, in the projected form, by second variation, summed by tetrahedra", "program": "dft", "known_error": "On 20 ferromagnetic metals in our tests, given their measured structures and orders, it had the measured easy direction for 16 and the anisotropy constant within a factor of two for 10, but another order can reverse its sign. r²SCAN has no unique form for spins that can tilt. On 60 random magnets with small cells, in the DFT code but with smearing, older PAW data and coarser k-meshes, the spin–orbit part in its multicollinear form, which we trust less, differed from the projected form's by a median of 21%, and had the other sign for 6. In the projected form, second variation came within 10% of self-consistent runs for 56 of the 58 of those that had both."}, "notes": ["The remaining notes are on the crystal's structure and ground state.", "r²SCAN can give a metal moments that are too large, or that the real one lacks, and can choose the wrong order.", "r²SCAN's large moments on Mn made several metals' volumes over 5% too large in our tests."], "values": {"anisotropy_constant_MJ_per_m3": 0.93, "anisotropy_energy_meV_per_magnetic_atom": 0.086, "easy_axis": "a", "hard_axis": "b", "direction_is_clear_of_the_k_point_error": true, "orbital_moments_μB": {"spins along a": {"Mn": 0.005}, "spins along c": {"Mn": 0.007}}}, "structure": {"cell": {"a": 2.822, "b": 4.683, "c": 4.443}, "sites": [["Mn", "4c", 0, 0.1907, 0.25]], "relaxed_in": "r²SCAN", "starting_structure": "a calculated one from the Alexandria database"}, "ground_state": {"method": "r²SCAN", "program": "dft", "energy_above_hull_meV_per_atom": 0, "magnetic_order": "antiferromagnetic"}, "notes_on_the_results": {"notes": ["In the calculated order, spins are opposed in all of the Mn–Mn pairs at 2.69 Å and in all at 2.73 Å. The real crystal's pattern can be another.", "Spin–orbit coupling is added to the collinear state by second variation. In r²SCAN the spin moments within atomic spheres are Mn ±3.79 μB.", "The easiest direction is a. Spins along c cost 0.086 meV per magnetic atom more, and along b, the hardest, 0.105. The barrier between the first two is K = 0.93 MJ/m³, to within about 0.04 from the k-points and how they are summed.", "In meV per magnetic atom, the energy along c less that along a is made of +0.033 from spin–orbit coupling in second variation with smearing, +0.000 from removing the smearing and +0.053 from the dipolar fields between the atoms (without a sample's shape). Half the change in each element's spin–orbit energy is Mn +0.033. That would add up to the first part if second order were exact.", "Orbital moments are means over a site's atoms, projected on orthogonalised (Löwdin) atomic orbitals, in second variation, and positive where parallel to the atom's spin.", "The dipolar part is summed over the spin density of the run without spin–orbit coupling. It leaves out each atom's field on itself, taking an atom to be all the points that lie nearest to it. With touching spheres as the atoms, it would be +0.052 meV per magnetic atom, in place of +0.053.", "In its projected form, r²SCAN sees the spin density only along the direction that is being tested, so a tilt of the spins away from that direction has no exchange field.", "The finest k-mesh has 5,488 points. The directions' energies are summed on it by tetrahedra, which have no smearing but converge more slowly with the k-mesh. The density, the spin and orbital moments and the elements' shares have a Gaussian smearing of 0.1 eV. The PAW data and the cutoff, of 528 eV, are the defaults of the DFT code.", "The anisotropy is for 0 K, and includes the dipolar energy. We haven't tested the orbital moments against measurements. The anisotropy belongs to the distorted crystal, and can be quite different in space group P6_3/mmc, with which the relaxation began.", "The remaining notes are on the crystal's structure and ground state.", "The crystal's relaxation began in space group P6_3/mmc with 2 atoms in the primitive cell, and didn't keep that symmetry."]}, "run_times": {"this_property": ["r²SCAN single point (4 atoms, 686 k-points, spin-polarised): 7 s on 4 vCPUs (Intel Xeon).", "NumPy and SciPy, dipolar sum over the spin density: 1 s on 4 vCPUs (Intel Xeon).", "r²SCAN single point with force-theorem magnetic anisotropy, continued from the converged state (4 atoms, 686 k-points, 5,488-point k-mesh for the non-self-consistent bands, spin-polarised): 71 s on 4 vCPUs (Intel Xeon).", "Together these used 5.3 vCPU-minutes."]}}